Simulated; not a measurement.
{"molecule": "Co(OH)", "what": "How hydroxocobalt ionises, takes up an electron and breaks into ions, in the gas", "formula": "HCoO", "ligands": {"OH": "hydroxo"}, "about": "Each species is calculated as one molecule in vacuum, in its lowest form found. Molecules are chosen to fill series, and some have never been made.", "series": ["The ions of M(OH), in the gas", "The ions of CoX, in the gas", "The ions of CoFₙ(OH), in the gas", "The ions of CoClₙ(OH), in the gas", "Ions by the loss of OH from M(OH), in the gas", "Ions by the loss of X from CoX, in the gas", "Ions by the loss of OH from CoFₙ(OH), in the gas", "Ions by the loss of OH from CoClₙ(OH), in the gas"], "method": {"program": "PySCF 2.15.1, with density fitting. Our own code converges most of its orbitals, by direct minimisation, moves the atoms, and does some of its sums in a faster order.", "structures": "Relaxed in ωB97X-D3(BJ) and def2-TZVP (def2-SVP on C and H past 12 atoms), with core potentials beyond Kr, and with diffuse s and p functions for an anion. Differences of its forces gave the harmonic vibrations. Hirshfeld's charges and spins rest on spherical, spin-restricted Hartree–Fock atoms in their ground configurations, with fractional fillings.", "search": "A neutral's shapes, conformers and spins were searched with the learned potential OrbMol-v2, and then with DFT. Each ion was relaxed in its likely spins, first in def2-SVP, from the neutral's structure, from forms that the potential proposed and, with up to 8 atoms, from stretched and bent ones. It's the lowest form that any start reached, even if its bonds changed. Other isomers weren't searched for, and may lie lower.", "energies": "Differences of single points on those structures, with all electrons and scalar relativity (X2C), in x2c-TZVPPall with diffuse s, p and d functions (on H, x2c-TZVPall with a diffuse s). Each electronic state is the lowest found in ωB97X-D3(BJ), and the other methods start from it. Open shells are unrestricted, and so is a singlet where that was found to lower it. The main method is ωB97M-V, whose VV10 term is added after convergence, and B2GP-PLYP is a double hybrid. Each species has the spin that is lowest in ωB97M-V, unless all three other functionals put another lower. PBE0, and r²SCAN more so, tend to spread a hole or an extra electron too widely, which makes such ions too stable. An anion counts only if it holds its electron, in ωB97M-V and at its own structure, since the energy of one that doesn't depends on the basis.", "CCSD(T)": "On BHandHLYP's determinant of the same state, in x2c-QZVPPall with diffuse s to f functions (on H, x2c-TZVPPall with diffuse s and p). The empty orbitals are cut to the natural ones with fillings over about 10⁻⁴, and MP2 adds the rest. The valence is correlated, with the outer core of groups 1 to 12 and the filled d shell of groups 13 and 14. It isn't extrapolated to a complete basis.", "shared_terms": "Every method's value includes the same spin–orbit shift, from two-component X2C with Boettger's screening, in a split-valence basis, with 30% exact and 70% non-collinear Slater exchange, whose spin part is scaled where a transition metal's spin would otherwise change. In tests that scaling itself lowered a state by up to 0.14 eV (2% of an ionisation energy), and which states had it isn't recorded. The shift can also miss much of a degenerate level's lowering, which matters most in small radicals of heavy metals. Adiabatic values and thresholds are for 0 K, with the same unscaled zero-point energies. Vertical ones have none. An affinity is positive where the anion lies below the neutral.", "neutrals_whose_search_was_refined_in_PBE0-D3(BJ)_in_dft": ["OH"]}, "checks_against_measurements": ["On 24 measured vertical ionisation energies of transition metals' compounds (d⁰ and d¹⁰ halides and oxides, metallocenes and two carbonyls), ωB97M-V is off by a mean of 0.22 eV (2.3%), which passes the limit of 5% that was set beforehand, as do its trends. It had no case like this one, so this counts as unchecked.", "On 23 measured adiabatic ionisation energies of transition metals' compounds (small oxides, carbonyls, Cp compounds and three monofluorides), ωB97M-V is off by a mean of 0.22 eV (2.9%), which passes the limit of 5% that was set beforehand, as do its trends. It had no case like this one, so this counts as unchecked.", "On 36 measured adiabatic electron affinities of transition metals' compounds (mostly oxides and carbonyls, with only two halides), ωB97M-V is off by a mean of 0.20 eV (9.8%), which passes the limit of 12% that was set beforehand, as do its trends. It had no case like this one, so this counts as unchecked.", "On 14 measured vertical detachment energies (two thirds of them of metal halides' closed-shell anions), ωB97M-V is off by a mean of 0.13 eV (2.7%), but that is too few to judge. It gave no value for 1 more. Its mean signed error is -2.0%, and its largest is 0.22 eV. Its differences between related molecules are 17% off, and 5 of the 5 that are clearly not zero have the right sign. The other methods' mean errors are PBE0-D3(BJ) 11.1% on 14, r²SCAN-D4 15.0% on 14, B2GP-PLYP-D3(BJ) 5.4% on 14, CCSD(T) 1.2% on 14.", "On 16 measured thresholds of dissociative ionisation (of halomethanes, three hydrides and three carbonyls), ωB97M-V is off by a mean of 0.25 eV (2.1%), which passes the limit of 3% that was set beforehand, as do its trends. It had no case like this one, so this counts as unchecked.", "Vertical affinities and the other thresholds have no check of their own."], "check_of_the_search": "120 of these molecules, of up to 25 atoms, were drawn at random and calculated again from other starts, with twice the search. Of 63 main-group ones, 59 kept their ionisation energies and adiabatic affinity within 0.05 eV (about 0.5% of an ionisation energy), and in 1 a value changed by over 0.2 eV or only one search found the ion. Of 57 with a transition metal, 54 kept their ionisation energies and adiabatic affinity within 0.05 eV (about 0.5% of an ionisation energy), and in none a value changed by over 0.2 eV or only one search found the ion.", "check_in_a_second_code": "Psi4 1.11 repeated ωB97M-V's single points for 56 small molecules drawn at random, from its own first guess and with no search for the electronic state. Of 99 adiabatic ionisation energies and affinities, 88 agree within 0.02 eV (about 0.2% of an ionisation energy, or 1% of an affinity), and 9 differ by over 0.1 eV. In 8 of those Psi4's total energies are the higher, as they would be if it stopped in a higher state. The median difference is 0.3 meV. ", "doubts": ["Some of these results are doubtful; see the notes after them."], "ionisation": {"vertical_ionisation_energy": {"eV": {"ωB97M-V": 8.12, "PBE0-D3(BJ)": 8.0, "r²SCAN-D4": 8.12, "B2GP-PLYP-D3(BJ)": 7.88, "CCSD(T)": 8.02}, "agreement": "They agree on its sign, and span 0.24 eV (3% of ωB97M-V's).", "of_which_eV": {"spin–orbit": 0.08}}, "adiabatic_ionisation_energy": {"eV": {"ωB97M-V": 8.04, "PBE0-D3(BJ)": 7.94, "r²SCAN-D4": 8.06, "B2GP-PLYP-D3(BJ)": 7.81, "CCSD(T)": 7.94}, "agreement": "They agree on its sign, and span 0.25 eV (3% of ωB97M-V's).", "of_which_eV": {"zero-point": 0.0, "spin–orbit": 0.08}}, "the_ion's_relaxation_from_the_neutral's_structure_in_ωB97M-V_eV": -0.08, "the_orbital_that_is_emptied_in_ωB97M-V": {"percent_on": {"Co 3d": 93, "O 2p": 6}, "rms_radius_Å": 0.8, "without_that_electron_it_is_a": "quartet"}}, "attachment": {"vertical_electron_affinity": {"eV": {"ωB97M-V": 1.01, "PBE0-D3(BJ)": 1.11, "r²SCAN-D4": 1.17, "B2GP-PLYP-D3(BJ)": 1.19, "CCSD(T)": 1.24}, "agreement": "They agree on its sign, and span 0.23 eV (23% of ωB97M-V's).", "of_which_eV": {"spin–orbit": -0.08}}, "adiabatic_electron_affinity": {"eV": {"ωB97M-V": 1.09, "PBE0-D3(BJ)": 1.16, "r²SCAN-D4": 1.2, "B2GP-PLYP-D3(BJ)": 1.26, "CCSD(T)": 1.27}, "agreement": "They agree on its sign, and span 0.18 eV (17% of ωB97M-V's).", "of_which_eV": {"zero-point": 0.02, "spin–orbit": -0.08}}, "anion's_vertical_detachment_energy": {"eV": {"ωB97M-V": 1.16, "PBE0-D3(BJ)": 1.25, "r²SCAN-D4": 1.31, "B2GP-PLYP-D3(BJ)": 1.35, "CCSD(T)": 1.39}, "agreement": "They agree on its sign, and span 0.23 eV (20% of ωB97M-V's).", "of_which_eV": {"spin–orbit": -0.08}}, "the_ion's_relaxation_from_the_neutral's_structure_in_ωB97M-V_eV": -0.06, "the_extra_electron's_orbital_in_the_relaxed_anion_in_ωB97M-V": {"percent_on": {"Co 4s": 69, "O 2p": 8, "beyond the free atoms' filled and partly filled shells": 18}, "rms_radius_Å": 2.2, "without_that_electron_it_is_a": "triplet"}}, "breaking": {"a_threshold_is": "The least energy that an electron has to bring, for two parts at rest in their lowest forms. An ion can appear later than that, since no barrier or rate of breaking is calculated, and attachment happens only at the molecule's resonances, which aren't calculated either. A negative threshold means that the step gives out energy. To break a bond into neutrals or an ion pair, an electron usually has to excite the molecule first, which can take several eV more than the energy given. Only the breaks that are listed were calculated, and another, such as one within a ligand or the loss of H2 or HX, may need less.", "breaks": [{"parts": [{"species": "Co", "name": "cobalt atom", "spins": {"Co": "quartet", "Co⁺": "triplet", "Co⁻": "triplet"}, "in_ωB97M-V_eV": {"adiabatic ionisation energy": 7.25, "adiabatic electron affinity": 1.0}}, {"species": "OH", "name": "hydroxyl radical", "spins": {"OH": "doublet", "OH⁺": "triplet", "OH⁻": "singlet"}, "in_ωB97M-V_eV": {"adiabatic ionisation energy": 12.98, "adiabatic electron affinity": 1.7}}], "thresholds": [{"bond dissociation energy at 0 K": "Co(OH) → Co + OH", "eV": {"ωB97M-V": 3.76, "PBE0-D3(BJ)": 3.45, "r²SCAN-D4": 3.59, "B2GP-PLYP-D3(BJ)": 3.15, "CCSD(T)": 3.77}, "agreement": "They agree on its sign, and span 0.62 eV (16% of ωB97M-V's).", "of_which_eV": {"zero-point": -0.09, "spin–orbit": 0.08}}, {"dissociative ionisation": "e⁻ + Co(OH) → Co⁺ + OH + 2 e⁻", "eV": {"ωB97M-V": 11.01, "PBE0-D3(BJ)": 11.07, "r²SCAN-D4": 11.57, "B2GP-PLYP-D3(BJ)": 10.57, "CCSD(T)": 11.17}, "agreement": "They agree on its sign, and span 1.00 eV (9% of ωB97M-V's).", "of_which_eV": {"zero-point": -0.09, "spin–orbit": 0.02}, "dissociation_energy_of_Co(OH)⁺_into_these_in_ωB97M-V_eV": 2.97}, {"dissociative ionisation": "e⁻ + Co(OH) → Co + OH⁺ + 2 e⁻", "eV": {"ωB97M-V": 16.73, "PBE0-D3(BJ)": 16.41, "r²SCAN-D4": 16.58, "B2GP-PLYP-D3(BJ)": 16.08, "CCSD(T)": 16.69}, "agreement": "They agree on its sign, and span 0.65 eV (4% of ωB97M-V's).", "of_which_eV": {"zero-point": -0.13, "spin–orbit": 0.08}, "dissociation_energy_of_Co(OH)⁺_into_these_in_ωB97M-V_eV": 8.69}, {"dissociative attachment": "e⁻ + Co(OH) → Co⁻ + OH", "eV": {"ωB97M-V": 2.76, "PBE0-D3(BJ)": 2.58, "r²SCAN-D4": 2.68, "B2GP-PLYP-D3(BJ)": 2.28, "CCSD(T)": 2.71}, "agreement": "They agree on its sign, and span 0.48 eV (17% of ωB97M-V's).", "of_which_eV": {"zero-point": -0.09, "spin–orbit": 0.08}, "dissociation_energy_of_Co(OH)⁻_into_these_in_ωB97M-V_eV": 3.84}, {"dissociative attachment": "e⁻ + Co(OH) → Co + OH⁻", "eV": {"ωB97M-V": 2.05, "PBE0-D3(BJ)": 1.87, "r²SCAN-D4": 1.97, "B2GP-PLYP-D3(BJ)": 1.41, "CCSD(T)": 1.99}, "agreement": "They agree on its sign, and span 0.64 eV (31% of ωB97M-V's).", "of_which_eV": {"zero-point": -0.09, "spin–orbit": 0.08}, "dissociation_energy_of_Co(OH)⁻_into_these_in_ωB97M-V_eV": 3.14}, {"ion pair": "e⁻ + Co(OH) → Co⁺ + OH⁻ + e⁻", "eV": {"ωB97M-V": 9.3, "PBE0-D3(BJ)": 9.5, "r²SCAN-D4": 9.95, "B2GP-PLYP-D3(BJ)": 8.83, "CCSD(T)": 9.39}, "agreement": "They agree on its sign, and span 1.12 eV (12% of ωB97M-V's).", "of_which_eV": {"zero-point": -0.09, "spin–orbit": 0.02}}]}], "notes": ["In ωB97M-V the lowest dissociative ionisation here is e⁻ + Co(OH) → Co⁺ + OH + 2 e⁻, at 11.01 eV. It's the lowest in the other methods too.", "In ωB97M-V the lowest dissociative attachment here is e⁻ + Co(OH) → Co + OH⁻, at 2.05 eV. It's the lowest in the other methods too."]}, "structures": [{"species": "Co(OH)", "spin": "triplet", "⟨S²⟩_in_ωB97M-V": 2.29, "spins_relaxed": ["singlet", "triplet", "quintet"], "starts_relaxed": {"by the learned potential": 26, "by DFT": 15}, "in_ωB97X-D3(BJ)": {"parts": [{"part": "Co", "count": 1, "Hirshfeld_charge_e": 0.28, "Hirshfeld_spin": 1.91}, {"part": "OH", "count": 1, "distances_Å": {"Co–O": 1.777}, "Hirshfeld_charge_e": -0.28, "Hirshfeld_spin": 0.09}], "zero_point_energy_eV": 0.323, "harmonic_wavenumbers_cm⁻¹": "647 700 3866", "atoms_Å": "Co 0.000 0.000 0.000; O 0.616 -0.254 1.647; H 1.236 -0.985 1.723"}}, {"species": "Co(OH)⁺", "spin": "quartet", "⟨S²⟩_in_ωB97M-V": 3.76, "spins_relaxed": ["doublet", "quartet", "sextet"], "starts_relaxed": {"by the learned potential": 32, "by DFT": 8}, "in_ωB97X-D3(BJ)": {"parts": [{"part": "Co", "count": 1, "Hirshfeld_charge_e": 1.03, "Hirshfeld_spin": 2.65}, {"part": "OH", "count": 1, "distances_Å": {"Co–O": 1.712}, "Hirshfeld_charge_e": -0.03, "Hirshfeld_spin": 0.36}], "zero_point_energy_eV": 0.325, "harmonic_wavenumbers_cm⁻¹": "645 785 3816", "atoms_Å": "Co 0.000 0.000 0.000; O 0.683 -0.357 1.529; H 1.330 -1.041 1.751"}}, {"species": "Co(OH)⁻", "spin": "quartet", "⟨S²⟩_in_ωB97M-V": 3.77, "spins_relaxed": ["doublet", "quartet"], "electronic_energies_of_other_low_spins_over_this_one_eV": {"doublet": {"ωB97M-V": 0.61, "PBE0-D3(BJ)": 0.61, "r²SCAN-D4": 0.48, "B2GP-PLYP-D3(BJ)": 0.91, "note": "This is a mixture of spins (⟨S²⟩ is 1.71 in ωB97M-V), so the pure doublet's gap may differ much."}}, "starts_relaxed": {"by the learned potential": 28, "by DFT": 10}, "in_ωB97X-D3(BJ)": {"parts": [{"part": "Co", "count": 1, "Hirshfeld_charge_e": -0.57, "Hirshfeld_spin": 2.89}, {"part": "OH", "count": 1, "distances_Å": {"Co–O": 1.868}, "Hirshfeld_charge_e": -0.43, "Hirshfeld_spin": 0.11}], "zero_point_energy_eV": 0.308, "harmonic_wavenumbers_cm⁻¹": "516 609 3837", "atoms_Å": "Co 0.000 0.000 0.000; O 0.640 -0.205 1.743; H 1.229 -0.964 1.804"}}], "notes_on_the_results": {"doubts": ["In ωB97M-V, Co(OH) is a mixture of spins (⟨S²⟩ is 2.29, against 2.00 for a pure triplet), and no energy is corrected for that.", "The lowest state of Co(OH)⁺ at the neutral's structure differs from the neutral's by more than one electron's orbital, so a spectrum's first strong band may be another's.", "In ωB97M-V, Co(OH) at the anion's structure is a mixture of spins (⟨S²⟩ is 2.29, against 2.00 for a pure triplet), and no energy is corrected for that."]}, "run_times": ["search over shapes, conformers and spins, with the learned potential OrbMol-v2 (3 atoms): 12 s on 4 vCPUs (AMD EPYC).", "ωB97X-D3(BJ) relaxations of a neutral species, with its vibrations, and its single points in four functionals and with spin–orbit coupling, and its ions at that structure, its Hartree–Fock orbitals and its dipole in small fields, in PySCF, 3 runs (1 to 3 atoms): 21 to 534 s each on 4 vCPUs (AMD EPYC).", "CCSD(T) in a quadruple-zeta basis, in PySCF, 3 runs (3 atoms): 65 to 340 s each on 8 vCPUs (AMD EPYC).", "search over the ions' shapes, conformers and spins, with the learned potential OrbMol-v2 (3 atoms): 22 s on 4 vCPUs (AMD EPYC).", "ωB97X-D3(BJ) relaxations of a cation, with its vibrations, and its single points in four functionals and with spin–orbit coupling, in PySCF, 3 runs (1 to 3 atoms): 16 to 151 s each on 4 vCPUs (AMD EPYC).", "ωB97X-D3(BJ) relaxations of an anion, with its vibrations, and its single points in four functionals and with spin–orbit coupling, in PySCF, 3 runs (1 to 3 atoms): 16 to 457 s each on 4 vCPUs (AMD EPYC).", "CCSD(T) in a quadruple-zeta basis, in PySCF, 6 runs (1 to 2 atoms): 8 to 25 s each on 4 vCPUs (AMD EPYC)."]}